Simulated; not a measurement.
{"formula": "Ce3Al", "space_group": "P6_3/mmc", "property": "a calculation that gave no result", "of": "the elastic constants, and the bulk, shear and Young's moduli, in a hybrid", "method": {"name": "small strains in a hybrid, starting from the crystal as relaxed in PBE0", "program": "dft", "in_general": "The crystal is strained slightly along each independent direction, in the hybrid that relaxed it and its own magnetic order. Each cell's atoms are relaxed on a coarse k-mesh, and r²SCAN's change of stress on a fine one corrects for that, except in a magnetic or correlated insulator, or where a strain nearly closes r²SCAN's gap. The moduli are Hill's means at 0 K. The DFT code relaxes the crystal and each strained cell's atoms, and gives the stresses. Our own scripts combine them and fit the constants."}, "notes": ["Its times may leave out other runs that it had begun."], "structure": {"cell": {"a": 7.165, "c": 5.442}, "sites": [["Ce", "6h", 0.8194, 0.6388, 0.25], ["Al", "2c", "1/3", "2/3", 0.25]], "relaxed_in": "PBE0", "starting_structure": "a measured one from the Crystallography Open Database"}, "notes_on_the_results": {"notes": ["The electrons did not reach self-consistency."]}, "run_times": {"this_calculation": ["r²SCAN relaxation in a fixed cell for the elastic constants, 3 runs (8 atoms, 1,300 k-points, spin-polarised): from 79 s (2 steps) to 3.4 min (3 steps) on 16 vCPUs, summing to 8.0 min.", "r²SCAN relaxation in a fixed cell for the elastic constants, with its SCF unconverged, 4 runs (8 atoms, 1,300 k-points, spin-polarised): 6.2 to 13 min each on 16 vCPUs (AMD EPYC), summing to 37 min.", "Together these used 12 vCPU-hours."]}}